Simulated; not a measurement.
{"formula": "LiCa3RuO6", "space_group": "R-3c", "property": "magnetocrystalline anisotropy and orbital moments", "method": {"name": "r²SCAN with spin–orbit coupling, in the projected form, by second variation, without the spins' canting", "program": "dft", "known_error": "On insulators with first-row d³ or high-spin d⁵ ions in our tests, it missed the measured anisotropy by up to 0.35 meV per magnetic atom. On eight of those in the DFT code, second variation missed by up to 0.13 meV, which was half of that crystal's measured value, and gave the wrong sign for one with a tiny anisotropy. r²SCAN has no unique form for spins that can tilt. On 60 random magnets with small cells, in the DFT code but with older PAW data and coarser k-meshes, the spin–orbit part in its multicollinear form, which we trust less, differed from the projected form's by a median of 21%, and had the other sign for 6."}, "notes": ["With 4d and 5d ions we have set three insulators against measurements, whose sizes are uncertain by a factor of two or three. For SrRu₂O₆ and NaOsO₃ r²SCAN gave the measured easy axis, but a smaller size, by up to about five times, or fifteen with canting left out. For (NH₄)₂ReF₆, with rubidium standing in for its ammonium, it gave about twice the size that a powder's susceptibility suggests, and the other sign.", "The anisotropy is for 0 K, and includes the dipolar energy. We haven't tested the orbital moments against measurements.", "The remaining notes are on the crystal's structure and ground state.", "r²SCAN can choose the wrong magnetic order, or give one to a crystal that really has none."], "caution": "Some of these results are doubtful; see the notes after them.", "values": {"anisotropy_constant_MJ_per_m3": -0.14, "anisotropy_energy_meV_per_magnetic_atom": -0.12, "easy_plane_at_right_angles_to": "c", "direction_is_clear_of_the_known_error": false, "orbital_moments_μB": {"spins along c": {"Ru": -0.011, "O": 0.004}, "spins along a": {"Ru": -0.012, "O": 0.004}}}, "structure": {"cell": {"a": 9.213, "c": 10.705}, "sites": [["Li", "6a", 0, 0, 0.25], ["Ca", "18e", 0.3567, 0, 0.25], ["Ru", "6b", 0, 0, 0], ["O", "36f", 0.0281, 0.1842, 0.3939]], "relaxed_in": "r²SCAN", "starting_structure": "a calculated one from the Materials Project"}, "ground_state": {"method": "r²SCAN", "program": "dft", "energy_above_hull_meV_per_atom": 0, "magnetic_order": "antiferromagnetic"}, "notes_on_the_results": {"notes": ["In the calculated order, spins are opposed in all of the Ru–Ru pairs at 5.35 Å and in all at 5.61 Å. The real crystal's pattern can be another.", "Spin–orbit coupling is added to the collinear state by second variation. In r²SCAN the spin moments within atomic spheres are Ru ±1.54, O ±0.11 μB. Without spin–orbit coupling, and on a rough k-mesh, the gap is about 1.6 eV.", "The spins come out lying in the plane at right angles to c. Along c they cost 0.118 meV per magnetic atom more, so K = −0.145 MJ/m³. In our tests on insulators semilocal functionals have missed by as much as this K, so which direction is easiest is in some doubt.", "In meV per magnetic atom, the energy along a less that along c is made of −0.118 from spin–orbit coupling in second variation and +0.000 from the dipolar fields between the atoms (without a sample's shape). Half the change in each element's spin–orbit energy is Li +0.000, Ca −0.003, Ru −0.113, O +0.001. That splits what two elements cause together equally between them, and would add up to the first part if second order were exact.", "Orbital moments are means over a site's atoms, projected on orthogonalised (Löwdin) atomic orbitals, in second variation, and positive where parallel to the atom's spin.", "The dipolar part is summed over the spin density of the run without spin–orbit coupling. It leaves out each atom's field on itself, taking an atom to be all the points that lie nearest to it. With touching spheres as the atoms, it would be −0.001 meV per magnetic atom, in place of +0.000.", "In its projected form, r²SCAN sees the spin density only along the direction that is being tested, so a tilt of the spins away from that direction has no exchange field. Symmetry lets the spins cant when they lie along some of these directions. The projected form leaves out the energy of that canting, which can exceed the whole anisotropy, and reverse its sign. Second variation in the multicollinear form, which includes canting but can also give an ion a false anisotropy, above all one of spin ½, would make the whole energy along a less that along c −0.114 meV per magnetic atom, in place of −0.118.", "The finest k-mesh has 432 points, with a smearing of 0.05 eV. The directions are compared by their free energies at that smearing. The PAW data and the cutoff, of 594 eV, are the defaults of the DFT code.", "The remaining notes are on the crystal's structure and ground state.", "Without a U, the gap in r²SCAN of a compound with moments on an open d shell can be several times too narrow.", "The ground state leaves out spin–orbit coupling, which is strong on Ru, and can change or remove the moments, and with them the order and any gap."]}, "run_times": {"this_property": ["r²SCAN single point (22 atoms, 54 k-points, spin-polarised): 40 s on 4 vCPUs (Intel Xeon).", "NumPy and SciPy, dipolar sum over the spin density: 27 s on 4 vCPUs (Intel Xeon).", "r²SCAN single point with force-theorem magnetic anisotropy, continued from the converged state, 2 runs (22 atoms, 54 k-points, 432-point k-mesh for the non-self-consistent bands, spin-polarised): 5.3 to 5.8 min each on 4 vCPUs (Intel Xeon).", "Together these used 49 vCPU-minutes."]}}